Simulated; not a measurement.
{"formula": "Ca2SnAs2", "space_group": "P4/mbm", "property": "Mössbauer parameters", "of": {"nucleus": "119Sn"}, "method": {"name": "r²SCAN+rVV10", "program": "dft", "known_error": "In our tests its isomer shifts missed 27 measured ones by 0.12 mm/s on average, and its splittings were typically a quarter off, and too large for tin(II)."}, "notes": ["The parameters are for atoms at rest. Velocities are for the γ ray of 23.87 keV. The splitting has the sign of eQVzz, for the excited level's tabulated quadrupole moment Q of −132 mb (Stone, IAEA, INDC(NDS)-0833, 2021).", "The isomer shift is against CaSnO₃ or SnO₂, from the density at the nucleus by a straight line that is fitted to the measured shifts of 27 sites. How well it ranks similar crystals hasn't been tested.", "Spin–orbit coupling is left out, which can move the gradients at and beside Sn. In our tests it moved some heavy elements' by next to nothing, and Bi's in Bi₂Se₃ by over half."], "structure": {"cell": {"a": 7.77, "c": 4.02}, "sites": [["Ca", "4g", 0.1488, 0.6488, 0], ["Sn", "2b", 0, 0, 0.5], ["As", "4h", 0.3403, 0.8403, 0.5]], "relaxed_in": "r²SCAN+rVV10", "starting_structure": "a calculated one from the Alexandria database"}, "values": {"sites": {"Sn": {"isomer_shift_mm_per_s": 2.4, "quadrupole_splitting_mm_per_s": 0.7, "Vzz_1e21_V_per_m2": -8.4, "asymmetry": 0, "Vzz_axis": "along c"}}}, "ground_state": {"method": "r²SCAN+rVV10", "program": "dft", "energy_above_hull_meV_per_atom": 131, "magnetic_order": "none"}, "notes_on_the_results": {"notes": ["By Löwdin's projections, Sn's valence shell holds 1.53 s and 2.41 p electrons, of which the p orbital along the axis of Vzz holds 0.96 electrons, and the two across it 0.72 each on average. These counts move charge from anions to cations, so they compare only between sites with like neighbours, and to about 0.03 electron. In our tests such counts followed large changes of a gradient, but not always those of about 10%. In a few test crystals an s electron was worth about +3.6 mm/s of shift, and a p electron −0.4."]}, "run_times": {"this_property": ["r²SCAN+rVV10 single point with electric field gradients, 2 runs (10 atoms): 13 s (1,620 k-points) and 18 s (704 k-points) on 16 vCPUs.", "r²SCAN+rVV10 single point (10 atoms, 384 k-points): 53 s on 4 vCPUs (Intel Xeon).", "Together these used 12 vCPU-minutes."]}}